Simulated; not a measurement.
{"formula": "Li5SbSe4", "space_group": "Immm", "property": "electric field gradients and quadrupole couplings", "method": {"name": "r²SCAN", "program": "dft", "known_error": "In our tests on 74 crystals, 83 quadrupole couplings of various elements lay typically 10% from the measured ones, and within 25% four times in five, though small ones can be far off."}, "notes": ["The gradients are for atoms at rest. Vzz is the tensor's principal value of largest size. A coupling is the size of eQVzz/h, for the isotope's tabulated quadrupole moment Q (Stone, IAEA, INDC(NDS)-0833, 2021). A site's number counts its element's sites in the structure's order.", "Spin–orbit coupling is left out, which can move the gradients at and beside Sb. In our tests it moved some heavy elements' by next to nothing, and Bi's in Bi₂Se₃ by over half.", "The remaining notes are on the crystal's structure and ground state.", "The gap in r²SCAN is typically 20 to 30% too narrow, by our tests."], "structure": {"cell": {"a": 4.084, "b": 7.508, "c": 13.882}, "sites": [["Li", "2a", 0, 0, 0], ["Li", "8l", 0, 0.2059, 0.3207], ["Sb", "2d", 0.5, 0, 0.5], ["Se", "4h", 0, 0.2688, 0.5], ["Se", "4j", 0.5, 0, 0.2872]], "relaxed_in": "r²SCAN", "starting_structure": "a calculated one from the Alexandria database"}, "values": {"sites": {"Li1": {"Vzz_1e21_V_per_m2": 0.198, "asymmetry": 0.3, "isotope": "7Li", "quadrupole_coupling_size_MHz": 0.191, "highest_NQR_line_MHz": 0.097}, "Li2": {"Vzz_1e21_V_per_m2": -0.032, "asymmetry": 0.55, "isotope": "7Li", "quadrupole_coupling_size_MHz": 0.031, "highest_NQR_line_MHz": 0.016}, "Sb": {"Vzz_1e21_V_per_m2": 2.74, "asymmetry": 0.51, "Vzz_axis": "along c (towards a neighbouring Se)", "isotope": "121Sb", "quadrupole_coupling_size_MHz": 36.0, "highest_NQR_line_MHz": 10.3}, "Se1": {"Vzz_1e21_V_per_m2": -15.6, "asymmetry": 0.06}, "Se2": {"Vzz_1e21_V_per_m2": 13.1, "asymmetry": 0.43}}}, "ground_state": {"method": "r²SCAN", "program": "dft", "energy_above_hull_meV_per_atom": 58, "magnetic_order": "none"}, "notes_on_the_results": {"notes": ["By Löwdin's projections, Sb's p orbital along the axis of Vzz holds 0.80 electrons, and the two across it 0.79 each on average. These counts move charge from anions to cations, so they compare only between sites with like neighbours, and to about 0.03 electron. In our tests an imbalance of under 0.2 electron followed the gradient poorly."]}, "run_times": {"this_property": ["r²SCAN single point with electric field gradients (10 atoms, 192 k-points): 32 s on 4 vCPUs (Intel Xeon).", "r²SCAN single point (10 atoms, 192 k-points): 25 s on 4 vCPUs (Intel Xeon).", "Together these used 3.8 vCPU-minutes."]}}